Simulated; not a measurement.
{"formula": "MnIn2TeO8", "space_group": "Cmmm", "property": "dielectric response", "method": {"name": "r²SCAN+U (U = 1.7 eV on Mn) finite displacements for the vibrations and the Born charges, by forces and Berry phases, and HSE06 perturbation theory for the electronic permittivity, at 0 K, in its magnetic order and averaged over that order's domains", "program": "dft", "known_error": "In our tests of this method on magnetic insulators in which HSE06 gave a value, most of them with a U, the electronic permittivity was typically 5% from the measured one (12 crystals, whose mean errors reached 10%), and the static one typically 7% (15, many measured at room temperature, whose mean errors reached 21%)."}, "notes": ["Perturbation theory here doesn't take r²SCAN with spin, so the electronic permittivity is HSE06's, on the same structure.", "The indices and the reflectance, at normal incidence, hold well below the gap and above the vibrations, and the polarisability is by Clausius and Mossotti's relation. A single permittivity is a mean over directions, and the single index and the reflectance follow from the mean electronic permittivity. The principal indices are listed lowest first, and the birefringence is their spread.", "Tensors have x along a and y in the plane of a and b, and a Born tensor is that of the atom at its site's listed position, with a row for each direction of the field. An element's sites are numbered in the structure's order.", "The listed frequencies are harmonic, at Γ and transverse, with each degenerate set given once. Stability away from Γ wasn't calculated.", "The values leave out spin–orbit coupling.", "The remaining notes are on the crystal's structure and ground state.", "In our tests on oxides, the gap in r²SCAN with a U missed measured ones by 0.5 eV on average, and was about as often too wide as too narrow.", "r²SCAN+U can choose the wrong magnetic order, or give one to a crystal that really has none."], "caution": "Some of these results are doubtful; see the notes after them.", "structure": {"cell": {"a": 6.568, "b": 6.913, "c": 6.203}, "sites": [["Mn", "2a", 0, 0, 0], ["In", "4l", 0, 0.5, 0.2424], ["Te", "2d", 0, 0, 0.5], ["O", "4g", 0.2819, 0, 0], ["O", "4h", 0.2901, 0, 0.5], ["O", "8n", 0, 0.1774, 0.2545]], "relaxed_in": "r²SCAN+U (U = 1.7 eV on Mn)", "starting_structure": "a guess, made by putting other elements into a known structure and scaling its cell"}, "values": {"static_permittivity": 15.1, "electronic_permittivity": 4.9, "ionic_permittivity": 10.2, "refractive_index": 2.21, "principal_refractive_indices": [1.972, 2.262, 2.387], "birefringence": 0.416, "reflectance_below_the_gap": 0.143, "electronic_polarisability_Å3_per_formula_unit": 19.0, "static_permittivity_tensor": [[13.0, 0, 0], [0, 13.5, 0], [0, 0, 18.9]], "electronic_permittivity_tensor": [[5.12, 0, 0], [0, 3.89, 0], [0, 0, 5.7]], "born_charges_e": [{"site": "Mn", "mean": 4.28, "tensor": [[5.59, 0, 0], [0, 1.94, 0], [0, 0, 5.31]]}, {"site": "In", "mean": 3.78, "tensor": [[4.12, 0, 0], [0, 3.93, 0], [0, 0, 3.28]]}, {"site": "Te", "mean": 5.5, "tensor": [[5.55, 0, 0], [0, 3.0, 0], [0, 0, 7.95]]}, {"site": "O1", "mean": -2.35, "tensor": [[-4.53, 0, 0], [0, -1.06, 0], [0, 0, -1.47]]}, {"site": "O2", "mean": -2.21, "tensor": [[-3.1, 0, 0], [0, -1.22, 0], [0, 0, -2.3]]}, {"site": "O3", "mean": -2.05, "tensor": [[-1.03, 0, 0], [0, -2.06, -0.11], [0, -0.53, -3.07]]}], "infrared_active_frequencies_cm-1": [159, 169, 188, 229, 235, 278, 289, 330, 392, 408, 453, 533, 541, 590, 594, 666, 685], "permittivity_that_each_adds": [0.51, 2.53, 0.2, 0.01, 0.63, 0.36, 0.06, 2.32, 1.42, 0.18, 0.11, 0.12, 0.94, 0.29, 0.0, 0.52, 0.03], "other_optical_frequencies_cm-1": [92, 104, 109, 244, 278, 298, 308, 375, 413, 467, 530, 557, 578, 650, 719, 770], "highest_polar_longitudinal_frequency_cm-1": 839}, "ground_state": {"method": "r²SCAN+U", "program": "dft", "energy_above_hull_meV_per_atom": 94, "magnetic_order": "antiferromagnetic"}, "notes_on_the_results": {"notes": ["Of the 10.2 that the ions add to the mean permittivity, 2.53 comes from the vibration at 169 cm⁻¹ (kinetic energy 50% In, 37% O and 12% Te), 2.32 from that at 330 cm⁻¹ (52% Mn and 40% O) and 1.42 from that at 392 cm⁻¹ (51% O, 32% Te and 14% Mn). The lowest vibration that adds 0.1 or more is at 159 cm⁻¹ (42% In, 34% Te and 18% Mn), and adds 0.51. The polar vibrations' mean frequency, weighted by what each adds and taken over inverse squares, is 246 cm⁻¹.", "The lowest optical vibration's kinetic energy is 100% O, and the highest one's 100% O.", "Where the gap without exact exchange is narrow or closed, as it is here, HSE06's electronic permittivity can be far off.", "The structure's symmetry forbids piezoelectricity.", "For comparison, the crystal was relaxed again and calculated wholly in PBEsol, with a U of 3.9 eV on Mn. Its volume there is 0.6% larger. Its gap on the k-mesh is then 0.80 eV. That gives a mean electronic permittivity of 6.29 and a static one of 16.7, with the lowest vibration at 77 cm⁻¹. That relaxation, and any run in PBEsol with phonons or Berry phases, count in this record's times, but not in its values."]}, "run_times": {"this_property": ["r²SCAN+U finite-difference Γ-point phonons with their ground state (24 atoms, 96 k-points, spin-polarised): 6.1 min on 16 vCPUs (AMD EPYC).", "r²SCAN+U single point with Berry-phase polarisation, 22 runs (24 atoms, 200 k-points, spin-polarised): 18 s to 1.9 min each on 16 vCPUs, summing to 23 min.", "HSE06 single point (24 atoms, 36 k-points, spin-polarised): 40 s on 16 vCPUs (AMD EPYC).", "HSE06 DFPT permittivity and Born charges with their ground state (24 atoms, 36 k-points, further k-points of its own for the field's response, spin-polarised): 7.7 min on 32 vCPUs (AMD EPYC).", "PBEsol+U single point (24 atoms, 32 k-points, spin-polarised): 9 s on 4 vCPUs (AMD EPYC).", "PBEsol+U single point (24 atoms, 128 k-points, spin-polarised): 12 s on 16 vCPUs (AMD EPYC).", "PBEsol+U relaxation (24 atoms, 72 k-points, spin-polarised, 6 steps): 20 s on 16 vCPUs (AMD EPYC).", "PBEsol+U single point with band energies, 2 runs (24 atoms, 128 k-points, spin-polarised): 13 s (bands at 10 k-points) and 32 s (bands at 132 k-points) on 16 vCPUs.", "PBEsol+U DFPT Γ-point phonons, permittivity and Born charges with their ground state (24 atoms, 96 k-points, further k-points of its own for the field's response, spin-polarised): 2.9 min on 16 vCPUs (AMD EPYC).", "Together these used 13 vCPU-hours."]}}